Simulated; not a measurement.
{"formula": "Sr2Pd3Bi4", "space_group": "Fmmm", "property": "plasma frequency and Fermi velocity", "method": {"name": "r²SCAN+rVV10", "program": "The DFT code and BoltzTraP2 26.3.1", "known_error": "In our tests on 28 metals, its plasma frequencies missed the measured ones by 13% in the median and were mostly too high, most of all in the magnets Fe and FeSn, at 1.7 and 2.6 times the measured."}, "notes": ["BoltzTraP2 interpolated the bands from 1057 irreducible k-points. The sums over the Fermi surface are at 300 K, without spin–orbit coupling. The plasma frequency is Drude's, unscreened. All electrons are taken to have one mean free path λ, which isn't calculated. Correlations that make electrons heavier are left out."], "structure": {"cell": {"a": 6.086, "b": 10.911, "c": 14.417}, "sites": [["Sr", "8i", 0, 0, 0.3685], ["Pd", "4a", 0, 0, 0], ["Pd", "8e", 0.25, 0.25, 0], ["Bi", "16m", 0, 0.161, 0.1463]], "relaxed_in": "r²SCAN+rVV10", "starting_structure": "a calculated one from the Alexandria database"}, "values": {"plasma_frequency_eV": 2.93, "rms_fermi_velocity_1e5_m_per_s": 4.29, "resistivity_times_mean_free_path_1e-16_ohm_m2": 25.9, "lowest_plasma_frequency_eV": 2.68, "highest_plasma_frequency_eV": 3.24, "resistivity_times_mean_free_path_along_best_axis_1e-16_ohm_m2": 22.0, "resistivity_times_mean_free_path_along_worst_axis_1e-16_ohm_m2": 28.6}, "ground_state": {"method": "r²SCAN+rVV10", "program": "dft", "energy_above_hull_meV_per_atom": 82, "magnetic_order": "none"}, "notes_on_the_results": {"notes": ["The plasma frequency is 3.24 eV along b, 2.85 along a and 2.68 along c, with a root mean square of 2.93. On their own k-mesh, these sums have 0.48 states per eV and atom at the Fermi level.", "The resistivity times λ is 22.0 × 10⁻¹⁶ Ω m² along b, 28.3 along c and 28.6 along a, with a harmonic mean of 25.9.", "The remaining notes are on the crystal's structure and ground state.", "The crystal lies 82 meV per atom above another structure of this formula, one built by analogy with a form of Ca₂Pd₃Sb₄, in space group I4/mmm."]}, "run_times": {"this_property": ["r²SCAN+rVV10 single point with band energies, 7 runs (9 atoms, 240 k-points): from 13 s (bands at 160 k-points) to 43 s (bands at 1,057 k-points) on 16 vCPUs, summing to 3.4 min.", "BoltzTraP2, band interpolation and Boltzmann transport, 4 runs (9 atoms, 4 bands): from 3 s (77 irreducible k-points) to 6 s (1,057 irreducible k-points) on 4 vCPUs (AMD EPYC), summing to 16 s.", "Together these used 55 vCPU-minutes."]}}